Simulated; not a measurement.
{"formula": "Fe5Co6Ge", "space_group": "Immm", "property": "plasma frequency and Fermi velocity", "method": {"name": "r²SCAN", "program": "The DFT code and BoltzTraP2 26.3.1", "known_error": "In our tests on 28 metals, its plasma frequencies missed the measured ones by 13% in the median and were mostly too high, most of all in the magnets Fe and FeSn, at 1.7 and 2.6 times the measured."}, "notes": ["BoltzTraP2 interpolated the bands from 1734 irreducible k-points. The sums over the Fermi surface are at 300 K, without spin–orbit coupling. The plasma frequency is Drude's, unscreened. All electrons are taken to have one mean free path λ, which isn't calculated. Correlations that make electrons heavier are left out.", "These are the figures of the magnetic order that is given, and can change much with that order.", "The remaining notes are on the crystal's structure and ground state.", "r²SCAN puts the magnetic metals Cr, Fe and Co too low in energy beside many of their compounds, so one that has been made can seem unstable, most of all where that element is among its competing phases.", "r²SCAN can give a metal moments that are too large, or that the real one lacks, and can choose the wrong order."], "values": {"plasma_frequency_eV": 5.11, "rms_fermi_velocity_1e5_m_per_s": 6.64, "resistivity_times_mean_free_path_1e-16_ohm_m2": 14.9, "lowest_plasma_frequency_eV": 4.58, "highest_plasma_frequency_eV": 5.49, "resistivity_times_mean_free_path_along_best_axis_1e-16_ohm_m2": 13.2, "resistivity_times_mean_free_path_along_worst_axis_1e-16_ohm_m2": 18.8, "spin_polarisation_of_current_percent": 85}, "structure": {"cell": {"a": 4.028, "b": 5.689, "c": 12.088}, "sites": [["Fe", "2a", 0, 0, 0], ["Fe", "4i", 0, 0, 0.3329], ["Fe", "4j", 0.5, 0, 0.1669], ["Co", "4h", 0, 0.2543, 0.5], ["Co", "8l", 0, 0.2475, 0.1684], ["Ge", "2d", 0.5, 0, 0.5]], "relaxed_in": "r²SCAN", "starting_structure": "a calculated one from the Alexandria database"}, "ground_state": {"method": "r²SCAN", "program": "dft", "energy_above_hull_meV_per_atom": 5, "magnetic_order": "ferromagnetic"}, "notes_on_the_results": {"notes": ["The plasma frequency is 5.49 eV along b, 5.21 along a and 4.58 along c, with a root mean square of 5.11.", "The resistivity times λ is 13.2 × 10⁻¹⁶ Ω m² along b, 13.8 along a and 18.8 along c, with a harmonic mean of 14.9.", "The mean plasma frequency is 4.92 eV for the majority spin and 1.38 eV for the minority spin, which add in squares. In these sums the two spins have 0.14 and 0.12 states per eV and atom, with root-mean-square velocities of 8.84 and 2.60 × 10⁵ m/s. With one relaxation time, the current's spin polarisation is 85%, in favour of the majority spin."]}, "run_times": {"this_property": ["r²SCAN single point with band energies, 13 runs (12 atoms, 576 k-points, spin-polarised): from 23 s (bands at 98 k-points) to 55 s (bands at 320 k-points) on 16 vCPUs (AMD EPYC), summing to 7.9 min.", "BoltzTraP2, band interpolation and Boltzmann transport, 4 runs (12 atoms): from 25 s (14 bands, 249 irreducible k-points) to 51 s (14 bands, 1,734 irreducible k-points) on 4 vCPUs (Intel Xeon), summing to 2.2 min.", "Together these used 2.3 vCPU-hours."]}}